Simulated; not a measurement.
{"formula": "TiGeTe6", "space_group": "C2/m", "property": "point defect", "of": {"defect": "As on Te's site", "site": ["Te", "4i", 0.3456, 0, 0.9812]}, "method": {"name": "r²SCAN+rVV10 supercell at one k-point, searched from several starting structures in PBEsol, corrected for its size, and set against HSE06's band edges", "program": "VASP 6.6.1, with our DFT code for the band edges and the permittivity, and pydefect 0.10.1 for the correction", "known_error": "Twenty-four acceptors' levels were 0.26 eV from measured ones on average, and mostly too deep; formation energies were 0.5 eV off for Schottky and Frenkel pairs, nearly all in halides, and a like calculation of neutral oxygen vacancies was 0.8 eV off."}, "notes": ["Only the nearest neighbours are listed, so longer bonds may be left out."], "caution": "The crystal's structure or ground state is in some doubt; see the notes after the results.", "values": {"host_band_gap_eV": 0.56, "stable_charges": [0, -1], "transition_levels": [{"charges": "0/-1", "above_valence_band_eV": 0.01, "below_conduction_band_eV": 0.55, "kind": "shallow acceptor"}], "formation_energy_with_fermi_level_at_valence_band_top_eV": {"0": 0.47, "-1": 0.47}, "formation_energy_with_fermi_level_in_mid_gap_eV": 0.19, "growth_for_these_energies": {"favours_the_defect": "most", "chemical_potentials_from_elements_at_0_K_eV": {"As": 0.0, "Te": -0.02}, "in_equilibrium_with": ["elemental As", "solid TiTe₂ from the Materials Project", "solid GeAs₂ from the Materials Project"]}}, "structure": {"cell": {"a": 14.289, "b": 3.916, "c": 17.631, "beta": 104.96}, "sites": [["Ti", "4i", 0.2357, 0, 0.2598], ["Ge", "4i", 0.2203, 0, 0.4066], ["Te", "4i", 0.0893, 0, 0.1163], ["Te", "4i", 0.1281, 0, 0.6545], ["Te", "4i", 0.1831, 0, 0.8202], ["Te", "4i", 0.3456, 0, 0.9812], ["Te", "4i", 0.3746, 0, 0.5361], ["Te", "4i", 0.4149, 0, 0.7459]], "relaxed_in": "r²SCAN+rVV10", "starting_structure": "a calculated one from the Materials Project"}, "ground_state": {"method": "r²SCAN+rVV10", "program": "our DFT code", "energy_above_hull_meV_per_atom": 0, "magnetic_order": "none"}, "notes_on_the_results": {"notes": ["Charges from +1 to −1 were calculated, in a supercell of 80 atoms whose images lie 12.1 Å apart. There, at one mean-value k-point, away from Γ, VASP relaxed ten defect structures with PBEsol, and then, with r²SCAN+rVV10, the best at each charge that the defect held. A relaxation stops, often at its first step in the second functional, once it is predicted to gain under 4 meV more in the first or 8 meV in the second, and that gain is counted. One that runs out of steps may have up to 50 meV left. The size correction (after Kumagai and Oba) uses a static permittivity of 9 to 66 by axis, from our DFT code's perturbation theory with r²SCAN. That functional gives this crystal a direct gap of only 0.53 eV, so the permittivity is a rough one, from a coarse k-mesh that avoids the points of high symmetry. Of three sites it is on the one that is lowest at a charge of −1, by 0.01 and 0.23 eV in PBEsol. Its other charges were started only there, and on another site its levels may differ. Of the six sites that Te has, only three were calculated.", "Aligned by the mean electrostatic potential, HSE06's valence-band top lies 0.06 eV below r²SCAN+rVV10's, and its conduction-band bottom 0.12 eV above r²SCAN+rVV10's, whose gap is 0.38 eV with the supercell's settings. These values leave out spin–orbit coupling, which narrows the ground state's gap by 0.05 eV. Unless it is said below, a deep level stays put while those edges move, so its depth changes by that edge's shift.", "The level (0/−1) is shallow: no deeper state of its hole was found by a search that began in PBEsol, and a hydrogen-like model with a calculated band mass of 0.52 free-electron masses binds it by under 0.01 eV.", "At a charge of −1, it has 3 Te at 2.67 to 2.74 Å, where Te had 3 Te at 2.91 to 3.17 Å, and lies 0.3 Å off the site.", "With the Fermi level less than 0.09 eV below the conduction-band bottom its energy is below zero, so it would form until it had pushed the Fermi level back.", "The remaining notes are on the crystal's structure and ground state.", "In r²SCAN+rVV10, a gap as narrow as this crystal's is often half the real one, or less."]}, "run_times": {"this_property": ["Our DFT code, r²SCAN single point (16 atoms, 24 k-points): 12 s on 4 vCPUs (AMD EPYC).", "Our DFT code, r²SCAN single point (16 atoms, 90 k-points): 7 s on 16 vCPUs (AMD EPYC).", "Our DFT code, r²SCAN single point with band energies, 4 runs (16 atoms, 60 k-points): from 11 s (bands at 11 k-points) to 37 s (bands at 88 k-points) on 16 vCPUs (AMD EPYC), summing to 91 s.", "Our DFT code, HSE06 single point with band energies (16 atoms, 40 k-points, bands at 9 k-points): 6.9 min on 32 vCPUs (AMD EPYC).", "Our DFT code, HSE06 single point (16 atoms, 40 k-points): 4.3 min on 32 vCPUs (AMD EPYC).", "Our DFT code, r²SCAN single point with band energies (16 atoms, 48 k-points, bands at 4 k-points): 25 s on 4 vCPUs (AMD EPYC).", "Our DFT code, r²SCAN DFPT permittivity and Born charges with their ground state (16 atoms, 24 k-points): 7.0 min on 16 vCPUs (AMD EPYC).", "Our DFT code, r²SCAN DFPT Γ-point phonons with their ground state (16 atoms, 24 k-points): 36 min on 16 vCPUs (AMD EPYC).", "pydefect, finite-size charge corrections, 9 runs: 2 to 4 s each on 4 vCPUs (AMD EPYC), summing to 25 s.", "Its runs, timed or not, include those on the perfect crystal, and any on an element, but not those behind its hull of competing phases."]}}